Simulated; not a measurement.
{"material": "amorphous SiO₂/largely crystalline HfO₂ with an oxide layer of 75% P and 25% La", "family": "dipole layers between amorphous silica and largely crystalline hafnia", "design": {"dopant": "La", "codopant": "P", "share": 75}, "added_cations_1e14_per_cm2": {"La": 1.81, "P": 5.44}, "method": "Learned potentials made this structure. NEP89 quenched the two films, and PET-MAD relaxed them, and then, with every mass set to 25 u, melted the middle of the stack at 5000 K, held it at 3200 K for 4.5 ps, cooled it to 1400 K in 9 ps and then to 100 K, and relaxed it. r²SCAN at 500 eV (PAW, Γ point, dipole correction) then relaxed it for up to 12 steps, towards 0.12 eV/Å. Atoms tagged 0 stayed where the potentials put them, and those tagged 2 moved as one body. The undoped stacks' and crystalline oxides' values were calculated beforehand in the DFT code, with the same PAW files. A threshold shift is the vacuum step of a blank, which is the same stack with a layer of HfO₂, less this stack's. In trials with P alone, no chain of bonds joined the silica to the hafnia in 3 of 16 cells. The shift of such a cell is that of two separate faces with the oxide between them, and not of a bonded gate stack.", "check_against_measurements": "This method missed its check: for six elements, differences between mean shifts were 0.32 V off, where 0.25 was allowed and predicting no change gives 0.44. That supports a large change's direction, and not its size. The other quantities are unchecked. No measured shift was compared for P.", "limits": "There is no silicon channel, gate metal or fixed charge, and the layer was put at the interface by hand. The potentials have no explicit long-range electrostatics. PET-MAD's energies favour large dipoles more than r²SCAN's do, so it probably exaggerates differences between layers. The slab's free faces can set its gap. The melt's height is fixed by an assumed volume for each oxide, which the added thickness mostly repeats.", "note": "This is one small glass. Its step scatters from glass to glass by 0.6 to 1.2 V, depending on the layer, so only the mean of many is a prediction. A state's shares are as the DFT code divides it among the atoms, and another division would give other shares.", "zero_of_the_shifts": "The blank only adds HfO₂ to HfO₂, which should shift nothing, yet its vacuum step lies 0.26 ± 0.05 V from that of the stack with no layer, for an unknown cause. So the zero of these shifts is unsure by about that much, and those from the blank were mostly more negative than the measured ones.", "threshold_shift_of_all_cells_V": {"mean": -0.51, "standard_error": 0.103, "cells": 127, "mean_from_the_stack_with_no_layer": -0.246}, "r2SCAN": {"vacuum_step_hafnia_less_silica_eV": -0.58, "slab_gap_eV": 4.212, "highest_filled_state_shares": {"O": 0.95, "Si": 0.0, "Hf": 0.04, "P": 0.0, "La": 0.01}, "lowest_empty_state_shares": {"O": 0.4, "Si": 0.0, "Hf": 0.6, "P": 0.0, "La": 0.0}, "threshold_shift_V": -0.216, "largest_force_left_eV_per_angstrom": 0.12, "dopants": {"La": {"effective_coordination_number": 5.69, "oxygen_bond_angstrom": 2.425, "share_of_its_oxygens_on_Si": 0.0, "share_of_its_oxygens_on_Hf": 0.33}, "P": {"effective_coordination_number": 3.89, "oxygen_bond_angstrom": 1.536, "share_of_its_oxygens_on_Si": 0.17, "share_of_its_oxygens_on_Hf": 0.5}}, "Si_O_Si_bridges": 45, "oxygens_on_one_Si": 6, "O_O_bonds": 0}, "structure_from_the_learned_potentials": {"cell_angstrom": [10.5, 10.5, 30.0], "elements": "O Si O O Si O O O Si O O O Si Si O O Si O O Si Si Si O O O O O O O Si Si O O Si O Si Si O Si O O O O O O O Si O O Si O Si O Si O Si O O O Si O O O Si O O Si Si O O O O O O Hf O O Hf O Hf O Hf O O Hf O O O O O O Hf O O Hf Hf O O Hf O Hf O O O O O O Hf Hf Hf O Hf O Hf Hf O Hf O O O O Hf O O O Hf Hf O O Hf O O O Hf O O Hf O O O Hf O O O O O O O P La O P O O O O O P O O O P P P O O La O O O", "tags": "11101001111001111000000001101101110011010000100011111010011010010000101122212222121121212211212111112211211111222112112211221221122212111222122111111111111111111111111111", "positions_angstrom": [[0.251, 7.767, 12.537], [9.934, 9.126, 12.17], [5.908, 6.077, 9.098], [5.727, 4.44, 7.26], [4.351, 6.736, 13.094], [9.86, 3.636, 5.86], [4.069, 10.345, 7.599], [7.31, 7.808, 10.251], [1.992, 1.65, 10.833], [7.052, 3.938, 9.715], [5.516, 7.471, 12.253], [3.89, 1.062, 5.256], [5.192, 7.603, 6.044], [6.113, 0.948, 10.859], [0.724, 4.721, 9.594], [3.225, 5.776, 9.109], [1.61, 5.995, 9.158], [2.062, 2.992, 5.609], [9.553, 6.292, 6.018], [6.739, 4.906, 8.417], [4.602, 10.347, 6.053], [10.162, 10.208, 6.486], [0.714, 2.523, 7.796], [4.682, 3.587, 5.172], [3.867, 2.398, 7.515], [0.039, 9.685, 15.143], [3.976, 2.877, 13.819], [0.279, 1.008, 5.689], [8.921, 2.296, 8.978], [8.442, 8.586, 9.375], [3.622, 2.554, 5.895], [1.398, 7.118, 10.315], [5.117, 1.595, 11.94], [5.894, 8.285, 10.897], [6.201, 0.14, 6.221], [4.479, 6.776, 8.888], [1.341, 6.782, 11.908], [0.57, 1.216, 10.194], [4.22, 1.172, 8.541], [3.097, 1.301, 9.716], [7.399, 4.626, 5.284], [4.439, 8.884, 5.346], [8.222, 4.952, 7.731], [5.248, 6.187, 5.249], [5.628, 1.222, 9.324], [1.017, 6.368, 7.725], [5.783, 4.693, 5.667], [9.318, 7.638, 8.354], [0.724, 5.314, 12.172], [0.446, 4.158, 11.088], [2.584, 1.057, 12.248], [4.001, 1.418, 13.064], [0.511, 10.243, 12.544], [8.778, 4.847, 6.184], [6.102, 9.865, 11.171], [7.301, 9.563, 6.724], [8.658, 9.953, 5.945], [1.694, 3.155, 11.315], [2.852, 6.941, 12.494], [10.303, 7.266, 7.109], [7.524, 1.708, 11.073], [10.142, 0.188, 8.04], [4.367, 7.405, 7.414], [8.207, 2.945, 10.27], [7.586, 9.566, 8.326], [0.325, 8.695, 6.456], [10.347, 1.604, 8.807], [0.586, 2.57, 6.181], [9.414, 3.612, 11.162], [6.732, 8.081, 6.321], [9.359, 9.187, 10.631], [4.599, 8.021, 9.934], [8.7, 9.423, 22.814], [5.201, 6.7, 23.013], [1.702, 8.175, 24.399], [3.346, 5.428, 21.23], [3.443, 1.779, 24.822], [10.448, 0.338, 23.292], [5.194, 4.171, 22.816], [10.448, 5.587, 23.299], [8.769, 9.165, 13.386], [5.203, 8.174, 24.403], [5.359, 0.706, 19.366], [6.3, 1.346, 17.06], [6.949, 0.336, 23.3], [1.135, 8.335, 18.502], [6.947, 1.776, 24.828], [8.78, 2.685, 19.196], [10.451, 9.47, 24.766], [1.699, 6.7, 23.011], [10.411, 5.422, 21.079], [3.325, 1.612, 19.524], [1.698, 1.451, 23.007], [9.246, 10.042, 18.828], [8.695, 2.923, 24.404], [8.694, 9.371, 20.684], [3.477, 0.107, 21.169], [4.933, 5.782, 19.082], [10.267, 9.317, 17.295], [3.89, 8.455, 19.871], [1.695, 2.922, 24.4], [6.954, 9.47, 24.776], [5.58, 9.49, 17.602], [10.467, 2.898, 21.072], [3.45, 7.03, 24.822], [3.938, 7.378, 17.01], [6.91, 4.754, 21.036], [5.363, 9.692, 20.76], [1.847, 10.255, 14.065], [1.707, 4.076, 20.746], [10.447, 1.776, 24.824], [3.449, 5.587, 23.298], [8.7, 6.701, 23.012], [1.965, 9.159, 20.442], [10.412, 1.527, 19.541], [8.698, 1.453, 23.01], [0.17, 6.665, 19.328], [6.716, 8.351, 20.047], [3.453, 9.473, 24.774], [10.452, 7.028, 24.827], [1.679, 0.237, 19.422], [5.371, 7.597, 18.516], [5.206, 9.421, 22.818], [5.199, 1.449, 23.014], [8.808, 5.622, 19.054], [8.702, 8.174, 24.4], [6.948, 5.586, 23.301], [3.407, 2.88, 21.106], [1.612, 2.701, 19.217], [3.448, 0.337, 23.297], [6.938, 4.219, 24.777], [1.705, 9.422, 22.813], [10.462, 8.132, 20.72], [5.195, 2.924, 24.402], [7.135, 0.109, 21.237], [10.163, 0.234, 21.142], [4.916, 4.365, 20.552], [8.689, 4.173, 22.819], [6.952, 7.026, 24.828], [1.695, 4.171, 22.817], [8.792, 4.089, 20.619], [10.44, 4.218, 24.773], [3.444, 4.222, 24.774], [0.337, 0.962, 17.236], [8.501, 0.786, 14.68], [6.457, 3.427, 13.959], [1.833, 3.034, 16.682], [4.354, 7.391, 14.579], [8.38, 6.155, 17.602], [7.727, 2.765, 15.913], [3.832, 0.872, 17.542], [3.192, 7.435, 15.661], [9.608, 7.17, 17.501], [4.731, 5.148, 13.201], [8.356, 5.04, 16.622], [4.435, 3.264, 18.894], [2.422, 8.735, 15.387], [5.066, 3.958, 14.187], [9.999, 2.847, 15.827], [8.478, 9.156, 16.046], [4.876, 4.379, 15.621], [5.292, 0.472, 17.764], [0.76, 2.109, 16.192], [8.984, 9.874, 14.791], [2.336, 6.202, 15.589], [1.646, 5.421, 19.104], [3.284, 4.698, 17.372], [1.372, 1.398, 14.953], [3.874, 0.19, 14.065], [7.106, 6.954, 17.645]]}, "structure_after_r2SCAN": {"cell_angstrom": [10.5, 10.5, 30.0], "elements": "O Si O O Si O O O Si O O O Si Si O O Si O O Si Si Si O O O O O O O Si Si O O Si O Si Si O Si O O O O O O O Si O O Si O Si O Si O Si O O O Si O O O Si O O Si Si O O O O O O Hf O O Hf O Hf O Hf O O Hf O O O O O O Hf O O Hf Hf O O Hf O Hf O O O O O O Hf Hf Hf O Hf O Hf Hf O Hf O O O O Hf O O O Hf Hf O O Hf O O O Hf O O Hf O O O Hf O O O O O O O P La O P O O O O O P O O O P P P O O La O O O", "tags": "11101001111001111000000001101101110011010000100011111010011010010000101122212222121121212211212111112211211111222112112211221221122212111222122111111111111111111111111111", "positions_angstrom": [[-0.048, 7.783, 12.443], [9.813, 9.236, 12.089], [5.903, 6.074, 9.09], [5.727, 4.44, 7.26], [4.152, 7.02, 13.025], [9.86, 3.636, 5.86], [4.069, 10.345, 7.599], [7.308, 7.81, 10.262], [1.981, 1.696, 10.794], [7.063, 3.958, 9.718], [5.42, 7.644, 12.251], [3.89, 1.062, 5.256], [5.192, 7.603, 6.044], [6.097, 1.01, 10.89], [0.705, 4.756, 9.597], [3.195, 5.834, 9.164], [1.575, 6.042, 9.179], [2.062, 2.992, 5.609], [9.553, 6.292, 6.018], [6.739, 4.906, 8.417], [4.602, 10.347, 6.053], [10.162, 10.208, 6.486], [0.714, 2.523, 7.796], [4.682, 3.587, 5.172], [3.867, 2.398, 7.515], [-0.295, 10.104, 14.998], [3.769, 3.122, 13.595], [0.279, 1.008, 5.689], [8.922, 2.298, 8.994], [8.427, 8.59, 9.359], [3.622, 2.554, 5.895], [1.257, 7.199, 10.263], [5.105, 1.584, 12.015], [5.89, 8.348, 10.868], [6.201, 0.14, 6.221], [4.479, 6.776, 8.888], [1.182, 6.922, 11.872], [0.561, 1.242, 10.192], [4.22, 1.172, 8.541], [3.077, 1.298, 9.69], [7.399, 4.626, 5.284], [4.439, 8.884, 5.346], [8.222, 4.952, 7.731], [5.248, 6.187, 5.249], [5.605, 1.292, 9.35], [1.017, 6.368, 7.725], [5.783, 4.693, 5.667], [9.318, 7.638, 8.354], [0.741, 5.393, 12.151], [0.448, 4.211, 11.1], [2.556, 1.107, 12.208], [3.916, 1.575, 13.078], [0.489, 10.258, 12.428], [8.778, 4.847, 6.184], [6.132, 9.921, 11.106], [7.301, 9.563, 6.724], [8.658, 9.953, 5.945], [1.699, 3.202, 11.281], [2.685, 7.265, 12.382], [10.303, 7.266, 7.109], [7.509, 1.762, 11.099], [10.142, 0.188, 8.04], [4.367, 7.405, 7.414], [8.218, 2.971, 10.285], [7.586, 9.566, 8.326], [0.325, 8.695, 6.456], [10.347, 1.604, 8.807], [0.586, 2.57, 6.181], [9.422, 3.645, 11.172], [6.732, 8.081, 6.321], [9.308, 9.313, 10.536], [4.623, 8.059, 9.882], [8.082, 9.895, 22.544], [4.583, 7.172, 22.743], [1.084, 8.646, 24.129], [2.738, 5.871, 20.958], [2.825, 2.251, 24.553], [9.83, 0.81, 23.023], [4.576, 4.643, 22.547], [9.83, 6.059, 23.03], [8.575, 9.476, 13.184], [4.585, 8.646, 24.134], [4.737, 1.092, 19.036], [5.69, 1.68, 16.734], [6.331, 0.808, 23.03], [0.602, 8.749, 18.267], [6.329, 2.248, 24.558], [8.204, 3.193, 18.832], [9.833, 9.942, 24.496], [1.081, 7.172, 22.741], [9.802, 5.89, 20.816], [2.723, 2.049, 19.252], [1.079, 1.922, 22.737], [8.681, 10.536, 18.565], [8.077, 3.395, 24.134], [8.106, 9.86, 20.426], [2.865, 0.564, 20.882], [4.389, 6.205, 18.872], [9.757, 9.781, 17.097], [3.306, 8.885, 19.628], [1.077, 3.394, 24.13], [6.336, 9.942, 24.506], [4.859, 9.856, 17.271], [9.839, 3.364, 20.782], [2.832, 7.502, 24.553], [3.381, 7.615, 16.836], [6.317, 5.19, 20.778], [4.758, 10.16, 20.493], [1.618, 10.622, 14.034], [1.105, 4.525, 20.479], [9.829, 2.247, 24.554], [2.831, 6.059, 23.028], [8.082, 7.172, 22.742], [1.376, 9.605, 20.17], [9.813, 2.006, 19.255], [8.08, 1.925, 22.741], [-0.408, 7.102, 19.083], [6.126, 8.824, 19.775], [2.835, 9.944, 24.504], [9.834, 7.5, 24.557], [1.052, 0.664, 19.13], [4.812, 8.016, 18.306], [4.588, 9.893, 22.548], [4.581, 1.921, 22.744], [8.208, 6.102, 18.811], [8.084, 8.646, 24.131], [6.33, 6.058, 23.031], [2.791, 3.314, 20.842], [1.022, 3.14, 18.965], [2.83, 0.808, 23.027], [6.32, 4.69, 24.508], [1.087, 9.893, 22.543], [9.86, 8.612, 20.449], [4.577, 3.396, 24.132], [6.515, 0.582, 20.964], [9.527, 0.736, 20.877], [4.326, 4.794, 20.32], [8.071, 4.645, 22.55], [6.334, 7.498, 24.558], [1.077, 4.643, 22.547], [8.188, 4.559, 20.332], [9.822, 4.69, 24.504], [2.826, 4.693, 24.505], [-0.274, 1.493, 16.941], [8.163, 1.159, 14.38], [6.195, 3.76, 13.866], [1.316, 3.488, 16.457], [4.105, 7.75, 14.479], [7.818, 6.618, 17.342], [7.355, 3.108, 15.86], [3.191, 1.306, 17.242], [2.821, 7.71, 15.412], [9.053, 7.629, 17.265], [4.426, 5.422, 13.122], [7.835, 5.489, 16.381], [3.891, 3.675, 18.672], [2.04, 9.0, 15.183], [4.78, 4.226, 14.079], [9.576, 3.347, 15.384], [8.075, 9.573, 15.781], [4.517, 4.594, 15.512], [4.642, 0.853, 17.434], [0.275, 2.58, 15.881], [8.669, 10.271, 14.552], [2.022, 6.469, 15.156], [1.044, 5.843, 18.834], [2.792, 5.101, 17.141], [0.971, 1.826, 14.715], [3.662, 0.514, 14.228], [6.534, 7.402, 17.365]]}, "run_times": ["melt and quench of 2 cells with the learned potential PET-MAD, 64 runs (170 atoms): 2,454 to 5,757 s each on 4 vCPUs (AMD EPYC, Intel Xeon).", "r²SCAN relaxation, 128 runs (170 atoms): 108 to 1,222 s each on 16 vCPUs (AMD EPYC, Intel Xeon).", "HSE06 single point, 4 runs (170 atoms): 408 to 921 s each on 16 vCPUs (AMD EPYC, Intel Xeon)."]}